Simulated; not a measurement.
{"formula": "Ag2FeInO4", "space_group": "P-3m1", "property": "refractive index and optical absorption", "method": {"name": "r²SCAN+U by independent particles, moved to HSE06's gap, without excitons, local fields, phonons or spin–orbit coupling", "program": "dft", "known_error": "We have no test on magnets, and in our tests on 54 other crystals with direct gaps over 1.2 eV, it missed the refractive index measured below the gap by 3% on average."}, "notes": ["In a magnet one shift for all transitions is crude, and those within an ion's own shell, which colour many such crystals, are missing. Its magnetic order, with its orbitals, has less symmetry than the given structure, and so adds to any difference between polarisations. Domains, or warmth, would average that part out.", "Spin–orbit coupling, which is left out, may change the gap and this spectrum.", "The onsets share the error of HSE06's gap. In our tests on 44 magnetic insulators of 3d metals, HSE06 missed the measured gap, mostly an edge of absorption, by 0.7 eV on average, and was usually too wide.", "The remaining notes are on the crystal's structure and ground state.", "In our tests on oxides, the gap in r²SCAN with a U missed measured ones by 0.5 eV on average, and was about as often too wide as too narrow.", "r²SCAN+U can choose the wrong magnetic order, or give one to a crystal that really has none."], "caution": "Some of these results are doubtful; see the notes after them.", "values": {"refractive_index_at_long_wavelengths": 2.31, "electronic_permittivity": 5.36, "refractive_index_at_589_nm": 2.47, "refractive_index_at_589_nm_by_polarisation": {"across c": 2.52, "along c": 2.36}, "birefringence_at_long_wavelengths": 0.11, "birefringence_at_589_nm": 0.163, "abbe_number": null, "onset_of_direct_absorption_at_1_per_μm_eV": 2.69, "onset_above_band_gap_eV": 0.75, "onset_of_direct_absorption_at_10_per_μm_eV": 3.55, "direct_absorption_at_589_nm_per_μm": 0, "efficiency_of_an_ideal_solar_cell_0.5_μm_thick_by_direct_absorption_percent": 6.9}, "structure": {"cell": {"a": 3.168, "c": 12.535}, "sites": [["Ag", "2d", "1/3", "2/3", 0.2431], ["Fe", "1a", 0, 0, 0], ["In", "1b", 0, 0, 0.5], ["O", "2d", "1/3", "2/3", 0.0772], ["O", "2d", "1/3", "2/3", 0.4097]], "relaxed_in": "r²SCAN+U (U = 2.5 eV on Fe)", "starting_structure": "a calculated one from the Open Quantum Materials Database"}, "ground_state": {"method": "r²SCAN+U", "program": "dft", "energy_above_hull_meV_per_atom": 28, "magnetic_order": "antiferromagnetic"}, "notes_on_the_results": {"notes": ["Every transition is moved up by 0.89 eV, which makes the least direct gap 2.13 eV, as in HSE06. The band gap in HSE06 is 1.94 eV, and without phonons nothing is absorbed between the two.", "The transition across r²SCAN+U's least direct gap is forbidden or nearly so: its Kane energy 2|p|²/m is under 0.01 eV. The first transition at that point whose mean Kane energy is 1 eV or more lies 1.89 eV higher.", "Direct absorption that is under 1 per μm, but can still matter in a thick piece, begins at the least direct gap of 2.13 eV.", "Some polarisation reaches 1 per μm at 2.67 eV, and at 2.84 eV all of them do, a spread of 0.17 eV. By axis, it is first reached at 2.68 eV across c and 2.84 eV along c.", "Up to 9 eV, the mean ε₂, smoothed, has a peak of 9.9 at 5.3 eV.", "The mean index rises by 0.1671 from 656 to 486 nm, for an Abbe number of 8.8, which doesn't count, since the crystal absorbs at or near those wavelengths.", "Sunlight (AM1.5G) offers 16.0 mA/cm² above the band gap of 1.94 eV, of which a film 500 nm thick on a mirror, with no reflection at its front, absorbs 4.7 by direct transitions. With only the radiative loss of a perfect absorber with that gap, a film's efficiency would be 6.9%.", "The order of its spins splits polarisations that the given structure makes alike, so the spread of the onsets is unsure, and the birefringence may owe something to that order.", "The remaining notes are on the crystal's structure and ground state.", "In its magnetic order, a distortion shifts atoms by up to 0.01 Å, which is averaged out in the structure that is given."]}, "run_times": {"this_property": ["HSE06 single point with band energies (32 atoms, 20 k-points, bands at 4 k-points, spin-polarised): 78 s on 32 vCPUs (AMD EPYC).", "r²SCAN+U single point with independent-particle optics, 2 runs (32 atoms, 144 k-points, spin-polarised): 71 s (1 k-point for the optics, 61 empty bands) and 68 min (114 empty bands) on 16 vCPUs (AMD EPYC).", "Together these used 19 vCPU-hours."]}}